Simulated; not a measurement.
{"formula": "Cd(NH2)I", "space_group": "Pmma", "property": "refractive index and optical absorption", "method": {"name": "r²SCAN+rVV10 by independent particles, moved to HSE06's gap, without excitons, local fields, phonons or spin–orbit coupling", "program": "dft", "known_error": "In our tests on 54 crystals with direct gaps over 1.2 eV, it missed the refractive index measured below the gap by 3% on average, while Abbe numbers were about a quarter too high, and absorption near the edge was often only half the measured."}, "notes": ["Local fields would lower the index and the absorption most for light polarised perpendicular to its layers. In our tests on four layered semiconductors, that index less the one within the layers was 0.2 to 0.6 too high, so a large birefringence may be half the real one, and a small one many times too small or of the wrong sign. If p, d or f levels of I form a band edge, spin–orbit coupling mixes them, which can brighten a weak or forbidden transition, though not one that parity forbids, and can shrink the spread between polarisations.", "The onsets share the error of HSE06's gap. In our tests on 150 semiconductors to which it gave 1 to 4 eV, HSE06 missed the measured gap by 0.3 eV on average, and was up to about 1 eV too narrow in ionic ones.", "The remaining notes are on the crystal's structure and ground state.", "The gap in r²SCAN+rVV10 is typically 20 to 30% too narrow, by our tests."], "caution": "Some of these results are doubtful; see the notes after them.", "values": {"refractive_index_at_long_wavelengths": 1.99, "electronic_permittivity": 3.96, "refractive_index_at_589_nm": 2.05, "refractive_index_at_589_nm_by_polarisation": {"along a": 2.1, "along b": 2.06, "along c": 2.0}, "birefringence_at_long_wavelengths": 0.086, "birefringence_at_589_nm": 0.104, "abbe_number": 23, "onset_of_direct_absorption_at_1_per_μm_eV": 4.24, "onset_above_band_gap_eV": 0.82, "onset_of_direct_absorption_at_10_per_μm_eV": 4.83, "direct_absorption_at_589_nm_per_μm": 0, "efficiency_of_an_ideal_solar_cell_0.5_μm_thick_by_direct_absorption_percent": 0.1}, "structure": {"cell": {"a": 6.828, "b": 4.448, "c": 6.067}, "sites": [["Cd", "2a", 0, 0, 0], ["N", "2e", 0.25, 0, 0.2134], ["H", "4k", 0.25, 0.1815, 0.316], ["I", "2f", 0.25, 0.5, 0.7367]], "relaxed_in": "r²SCAN+rVV10", "starting_structure": "a calculated one, made by putting other elements into a structure from the Materials Project or the Crystallography Open Database and relaxing it with the learned potential PET-OMat"}, "ground_state": {"method": "r²SCAN+rVV10", "program": "dft", "energy_above_hull_meV_per_atom": 11, "magnetic_order": "none"}, "notes_on_the_results": {"notes": ["Every transition is moved up by 0.70 eV, which makes the least direct gap 3.62 eV, as in HSE06. The band gap in HSE06 is 3.43 eV, and without phonons nothing is absorbed between the two.", "The transition across r²SCAN+rVV10's least direct gap, at Γ, is forbidden or nearly so: its Kane energy 2|p|²/m is under 0.01 eV. The first transition at that point whose mean Kane energy is 1 eV or more lies 0.60 eV higher.", "Direct absorption that is under 1 per μm, but can still matter in a thick piece, begins at the least direct gap of 3.62 eV.", "Some polarisation reaches 1 per μm at 4.22 eV, and at 4.40 eV all of them do, a spread of 0.18 eV. By axis, it is first reached at 4.27 eV along a, 4.40 eV along b and 4.22 eV along c.", "Up to 11 eV, the mean ε₂, smoothed by 0.1 eV, has peaks of 7.5 at 6.8 eV and 6.8 at 8.0 eV.", "Spin–orbit coupling, which is left out, narrows the least direct gap by 0.17 eV, and may move the onsets by as much."]}, "run_times": {"this_property": ["HSE06 single point with band energies (10 atoms, 54 k-points, bands at 1 k-point): 13 s on 16 vCPUs (AMD EPYC).", "r²SCAN+rVV10 single point with independent-particle optics (10 atoms, 90 k-points, 45-point k-mesh for the optics, 81 bands, k·p interpolation between the k-points): 30 s on 4 vCPUs (AMD EPYC).", "r²SCAN+rVV10 single point with independent-particle optics (10 atoms, 90 k-points, 1 k-point for the optics, 19 empty bands): 13 s on 4 vCPUs (AMD EPYC).", "Together these used 6.3 vCPU-minutes."]}}